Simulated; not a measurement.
{"formula": "Pr3Ga3Ge2O10S3", "space_group": "P-62c", "property": "relaxed structure and ground state", "method": {"name": "r²SCAN+D4", "program": "our DFT code", "in_general": "The crystal is relaxed with density functional theory in our DFT code, a plane-wave PAW code, using r²SCAN+D4, with spin. That is r²SCAN, a meta-GGA functional, with the D4 correction for dispersion forces. DFT starts from a learned potential's guess (PET-MAD or PET-OMat) where that lies near the starting structure, and from the starting structure too where the guess goes far. A few collinear magnetic orders are tried wherever a moment survives, and the relaxation keeps the starting symmetry unless such an order lowers it. All this is at 0 K, for perfectly ordered crystals, without zero-point energy, spin–orbit coupling or a Hubbard U. D4 adds an attraction between pairs of atoms, whose strength goes by their elements, their numbers of neighbours and their estimated charges, and a term for triples. For many elements the pairs' strength can change abruptly with the number of neighbours, which put steps of up to 40 meV per atom in the energies of their measured crystals as we scaled the cells. Such steps turned up with Be, Na, Mg, K, Ca, Cr, Mn, Fe, Co, Ni, Rb, Sr, Tc, Ru, Pd, In, Sn, Cs, Ba, Eu, Re, Os, Tl and Pb, though seldom with some of them. Smaller ones, of up to about 7 meV per atom, also turned up with some of the other elements, most often Mo and W.", "caveats": ["Holding 4f in the core leaves false steps in formation energy. Beyond La's own error against measurement, our sesquioxides in plain r²SCAN are bound too weakly by 0.4 eV for each Pr, 0.25 for Nd and 0.1 for Sm, and too strongly by up to 0.1 for Tb to Er and 0.2 for Tm.", "The steps are smaller in alloys. The energy above competing phases mostly cancels these steps. A frozen 4f shell overstates the lanthanides' contraction. In our r²SCAN tests against measured cells, insulators' volumes were typically 2% too large with Pr or Nd and 1 to 2% too small with Dy to Tm, against 0.5% too large with Y, La or Lu.", "Pr's filled 4f level can really lie above the anions' bands, and narrow the gap greatly. Pr₂O₃'s measured optical gap is 3.9 eV (quoted by Boust et al., arXiv:2110.00400), while in our test HSE06 gave 5.3 with that shell frozen.", "The starting structure is from Yan et al., Dalton Transactions, 2025, doi:10.1039/d5dt01100k, with one misprinted coordinate corrected.", "Our PAW files hold the 4f electrons of Pr in the core, as those of a trivalent ion, so its 4f moments and levels are left out unless a method treats that shell by name."]}, "notes": ["Pr is calculated as trivalent, with its 4f electrons held in the core, so their moment and levels are left out. Its PAW file is pslibrary's, regenerated by Quantum ESPRESSO 7.5's atomic code with an added f projector that was set by agreement with VASP."], "values": {"volume_Å3_per_atom": 15.45, "density_g_per_cm3": 5.29, "formation_energy_eV_per_atom": -2.384, "band_gap_eV": 3.76, "magnetic_order_without_4f_moments": "none"}, "structure": {"cell": {"a": 10.068, "c": 7.394}, "sites": [["Pr", "6h", 0.0306, 0.3848, 0.25], ["Ga", "6g", 0.8097, 0, 0], ["Ge", "4f", "1/3", "2/3", 0.0073], ["O", "2c", "1/3", "2/3", 0.25], ["O", "6g", 0.177, 0, 0], ["O", "12i", 0.16, 0.5036, 0.5366], ["S", "6h", 0.0178, 0.6912, 0.25]], "relaxed_in": "r²SCAN+D4", "starting_structure": "a measured one, from a paper's table", "before_relaxation": {"space_group": "P-62c", "cell": {"a": 10.092, "c": 7.425}, "sites": [["Pr", "6h", 0.0239, 0.3814, 0.25], ["Ga", "6g", 0.8094, 0, 0], ["Ge", "4f", "1/3", "2/3", 0.0114], ["O", "2c", "1/3", "2/3", 0.25], ["O", "6g", 0.1764, 0, 0], ["O", "12i", 0.16, 0.5033, 0.5342], ["S", "6h", 0.0163, 0.6903, 0.25]]}}, "notes_on_the_results": {"notes": ["Relaxed Pr₃Ga₃Ge₂O₁₀S₃: space group P-62c, 42 atoms in the primitive cell, 15.45 Å³ per atom, 5.29 g/cm³", "Neighbours: Pr has 7 O at 2.36 to 2.95 Å and 2 S at 3.14 and 3.15 Å [1 more S at 3.85 Å]. Ga has 2 O at 1.85 Å (113° apart) and 2 S at 2.26 Å [GaO₂S₂ tetrahedron, angles 105 to 113°]. Ge has 4 O (3 at 1.73 and 1 at 1.79 Å) [GeO₄, with angles of 101 and 117°]. O1 has 2 Ge at 1.79 Å (180° apart) and 3 Pr at 2.95 Å. O2 has 2 Ga at 1.85 Å (127° apart) and 2 Pr at 2.69 Å. O3 has 1 Ge at 1.73 Å and 2 Pr at 2.36 and 2.46 Å. S has 2 Ga at 2.26 Å (110° apart) and 2 Pr at 3.14 and 3.15 Å. The shortest Ga–Ga distance is 3.32 Å, Pr–Ge 3.45 Å, Ge–Ge 3.59 Å, Pr–Ga 3.60 Å and Pr–Pr 3.74 Å.", "Formation energy: −2.384 eV per atom, from double hcp Pr (space group P6_3/mmc), α-Ga (space group Cmce), Ge (space group Fd-3m), O₂ molecules and orthorhombic S₈ (space group Fddd).", "Holding 4f in the core leaves false steps in formation energy. Beyond La's own error against measurement, our sesquioxides in plain r²SCAN are bound too weakly by 0.4 eV for each Pr, 0.25 for Nd and 0.1 for Sm, and too strongly by up to 0.1 for Tb to Er and 0.2 for Tm. Gd's and Lu's, with 4f in the valence, are 0.15 and 0.2 too weak on that scale. The steps are smaller in alloys. The energy above competing phases mostly cancels these steps. A frozen 4f shell overstates the lanthanides' contraction. In our r²SCAN tests against measured cells, insulators' volumes were typically 2% too large with Pr or Nd and 1 to 2% too small with Dy to Tm, against 0.5% too large with Y, La or Lu. Pr's filled 4f level can really lie above the anions' bands, and narrow the gap greatly. Pr₂O₃'s measured optical gap is 3.9 eV (quoted by Boust et al., arXiv:2110.00400), while in our test HSE06 gave 5.3 with that shell frozen.", "Magnetism: no moments survive from a start with parallel spins. Pr's 4f moment is left out, since its 4f electrons are held in the core.", "Band gap (r²SCAN+D4): 3.76 eV. Whether it is direct is left open, since the calculated cell is nearly 2 copies of a smaller one, whose bands it folds together."]}, "run_times": {"this_calculation": ["The learned potential PET-OMat, first guess at the structure, which DFT may not use (42 atoms): 14 s on 4 vCPUs (AMD EPYC).", "Our DFT code, r²SCAN+D4 single point, 2 runs (42 atoms): 21 s (3×3×3 k-mesh, spin-polarised) and 24 s (80 k-points) on 16 vCPUs.", "Our DFT code, r²SCAN+D4 relaxation (42 atoms, 3×3×3 k-mesh, 7 steps): 46 s on 16 vCPUs (Intel Xeon).", "Our DFT code, r²SCAN+D4 single point with band energies, 2 runs (42 atoms, 3×3×3 k-mesh): 19 s (bands at 12 k-points) and 45 s (bands at 24 k-points) on 16 vCPUs.", "Together these used 42 vCPU-minutes."]}}